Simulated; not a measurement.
{"formula": "C14H14MnN2O5S2", "space_group": "C2/c", "property": "lattice thermal conductivity", "of": {"temperature_K": 600}, "method": {"name": "the phonons' Boltzmann equation with three-phonon, four-phonon and isotope scattering but none by spins, and wave-like tunnelling between branches, on forces from r²SCAN+rVV10", "program": "The DFT code, phono3py 4.13 and FourPhonon 1.3, with our own scripts for the force constants", "known_error": "In our tests near 300 K, some in PBEsol, crystals that were too anharmonic for this method or had imaginary modes came out at 0.3 to 4 times the measured value."}, "notes": ["The forces are those of the ferromagnetic state that was calculated, at 0 K. Heat that the spins carry is left out, and so is their scattering of phonons. That scattering would lower the lattice's part, above all where the spins are disordered. In our test at 300 K, MnF₂, MnO and MnTe, and NiO and Fe₂O₃ with a U, came out at 0.7 to 1.4 times their measured conductivities, but Cr₂O₃ at 3.4 times.", "Wavevectors q are in the reciprocal axes of the conventional cell.", "The remaining notes are on the crystal's structure and ground state.", "Without a U, the gap in r²SCAN+rVV10 of a compound with moments on an open d shell can be several times too narrow.", "r²SCAN+rVV10 can choose the wrong magnetic order, or give one to a crystal that really has none."], "caution": "Some of these results are doubtful; see the notes after them.", "values": {"conductivity_W_per_m_K": null}, "structure": {"cell": {"a": 15.68, "b": 6.307, "c": 15.436, "beta": 93.2}, "sites": [["N", "8f", 0.1342, 0.0135, 0.3078], ["H", "8f", 0.0159, 0.4724, 0.2039], ["H", "8f", 0.0323, 0.2094, 0.4733], ["H", "8f", 0.1365, 0.1146, 0.4982], ["H", "8f", 0.1277, 0.305, 0.837], ["H", "8f", 0.1547, 0.3298, 0.2838], ["H", "8f", 0.2086, 0.1482, 0.6321], ["H", "8f", 0.2341, 0.1844, 0.077], ["Mn", "4e", 0, 0.0274, 0.25], ["C", "8f", 0.0557, 0.1322, 0.6066], ["C", "8f", 0.0862, 0.2162, 0.5216], ["C", "8f", 0.1666, 0.8365, 0.3452], ["C", "8f", 0.1813, 0.1902, 0.3162], ["C", "8f", 0.2098, 0.4808, 0.5935], ["C", "8f", 0.2433, 0.1686, 0.8936], ["C", "8f", 0.2417, 0.2986, 0.6358], ["O", "4e", 0, 0.3764, 0.25], ["O", "8f", 0.0277, 0.257, 0.662], ["O", "8f", 0.0582, 0.0654, 0.1181], ["S", "8f", 0.1184, 0.4888, 0.5244]], "relaxed_in": "r²SCAN+rVV10", "starting_structure": "a measured one from the Crystallography Open Database"}, "ground_state": {"method": "r²SCAN+rVV10", "program": "dft", "energy_above_hull_meV_per_atom": 196, "magnetic_order": "ferromagnetic", "kind_of_order_is_decided_in_this_method": false}, "notes_on_the_results": {"notes": ["The conductivity isn't settled, since the calculation gives its phonons a mean width of 30.6% of their frequencies, counting none as over 100%, which is too wide for the method, whose limit is 8%. That width may be the method's error, since the crystal has stiff bonds, with phonons up to 3540 cm⁻¹, and where such bonds swing, as in a molecular ion, this method can overstate four-phonon scattering. Without four-phonon scattering, whose calculated rates are unsure once they are so high, the mean width would be 4.8%. The fitted force constants give no imaginary phonon.", "Much of the heat would pass by tunnelling between modes, which this method overestimates in a crystal of weakly bound layers, chains or molecules. The solution itself came to 2.03 W/(m K), as a mean over directions. That and the figures below may be far off, and count as no values. In our tests, crystals that were too anharmonic mostly came out at 0.4 to 0.9 times their measured conductivities, but CuI at 4 times. The force constants were fitted to the forces in 70 randomly displaced supercells, with Born charges found by perturbation theory with PBEsol+U, on the crystal as relaxed in that, with a U of 3.9 eV on Mn.", "By direction, the solution came to 1.74 W/(m K) along a, 3.12 along b and 1.18 along c, and its principal values are 1.00, 1.96 and 3.12. The lowest lies 25° from c. The lowest isn't settled, since much of it is tunnelling between modes, which this method overestimates across weakly bound layers or chains.", "The heat capacity is 2.69 MJ/(m³ K). In displacements as large as classical thermal motion's, the cubic forces are 18% of the harmonic ones. The strongest bonds set that figure, which says little of a loosely held atom. Over all the modes, most of which carry little heat, the phonons' widths are on average 30.6% of their frequencies, and would be 4.8% without four-phonon scattering. Four-phonon collisions make 55% of the scattering of those that carry the heat.", "Half of the heat is carried by phonons below 33 cm⁻¹, and nine tenths below 152, in a spectrum that reaches 3540 and whose widest gap runs from 1664 to 3006. Half is carried by free paths of over 2.0 nm, in modes that hold 0.36% of the heat capacity. Half is carried by phonons that are faster than 1.9 km/s, and half by those that live longer than 1.0 ps. These medians follow whichever modes still carry the heat, so more scattering can raise them.", "By frequency, in steps of 50 cm⁻¹ from zero, the shares of the heat are 73, 15, 2, 3, 2 and 0%, with 5% above 300. By branch, counted from the lowest at each wavevector, the first 6 carry 26, 27, 5, 5, 8 and 7%, and the other 222 together 23%.", "These are the 8 modes with the largest shares of the heat on this mesh of 90 wavevectors, each with its number of equivalent wavevectors, its frequency, speed and lifetime, and their joint share: branch 1 at q = (1/3, 0, −1/3), ×2, 17 cm⁻¹, 3.5 km/s, 2.2 ps, 5.6%; branch 2 at q = (0, 0, 1/3), ×2, 20 cm⁻¹, 2.4 km/s, 3.7 ps, 5.0%; branch 2 at q = (1/3, 1/5, 0), ×4, 33 cm⁻¹, 2.9 km/s, 1.0 ps, 4.2%; branch 1 at q = (1/3, 1/5, −1/3), ×4, 23 cm⁻¹, 2.6 km/s, 1.4 ps, 4.2%; branch 2 at q = (1/3, 0, 0), ×2, 15 cm⁻¹, 2.7 km/s, 2.5 ps, 3.8%; branch 6 at q = (1/3, 1/5, 0), ×4, 47 cm⁻¹, 2.4 km/s, 1.1 ps, 3.3%; branch 1 at q = (1/3, 0, 0), ×2, 12 cm⁻¹, 1.8 km/s, 4.9 ps, 3.2%; branch 2 at q = (0, 1/5, 1/3), ×4, 26 cm⁻¹, 2.4 km/s, 1.0 ps, 3.1%. The modes nearest Γ also stand for the longer waves that the mesh misses, so their shares, and those of the lowest frequencies, depend on the mesh. The four-phonon rates are sampled at random, so the lifetime and share of a mode that is scattered mostly that way can be far off.", "It would be 10% higher without four-phonon scattering, the same with one isotope of each element, and the same by relaxation times. Tunnelling between modes gives 96% of it, or 1.9 W/(m K), which is left out of the shares of the heat above. In grains of 100 nm, whose walls scatter every phonon, it is 2.03 W/(m K), or 100% as much. That includes 1.9 W/(m K) of tunnelling, which was calculated again with the walls' scattering added to the modes' widths. Of the heat in those grains, tunnelling aside, half is carried below 33 cm⁻¹ and nine tenths below 159, and the lowest three branches carry 57%. Tunnelling isn't calculated again for the mean values without four-phonon scattering and with one isotope of each element, but is held at 1.9 W/(m K).", "By the fitted force constants, the lowest optical mode at Γ is 43 cm⁻¹, moving the atoms mostly along b, with 46% of its kinetic energy on C, 32% on S and 11% on O; and the lowest mode of the waves that double the cell, at q = (0, 0, 1/2), is 21 cm⁻¹, moving the atoms mostly along b, with 41% of its kinetic energy on C, 20% on O, 15% on S and 14% on Mn. Under 40 cm⁻¹ the fit can be off by tens of cm⁻¹, and can hide a weak instability. A mode can be low because its atoms are heavy, so these shares needn't show which atom is held most loosely.", "At 600 K its phonons are strongly damped. Heat then also shifts their frequencies, which is left out, and can change the value by a third or more. The widths and the four-phonon share may be too high, and the conductivity too low, since the crystal has stiff bonds, with phonons up to 3540 cm⁻¹, and where such bonds swing, as in a molecular ion, this method can overstate four-phonon scattering. Hydrogen's zero-point motion is large, and its effect on the force constants is left out. In our test, r²SCAN gave LiH 1.5 times its measured conductivity, and NaH 3 times a pressed pellet's.", "In its harmonic spectrum, by frozen waves, a mode at Γ or on the zone's boundary is too soft, beside the calculation's noise, to be sure of its frequency or that it's real.", "The remaining notes are on the crystal's structure and ground state.", "The magnetic order is undecided, since the lowest states are too close to rank with confidence.", "The gap depends on the order: in r²SCAN+rVV10 and on the same k-points, another state, with opposed spins and no net moment, has a gap that is 0.06 eV wider."]}, "run_times": {"this_property": ["Drawing of randomly displaced supercells: 21 s on 4 vCPUs (Intel Xeon).", "r²SCAN+rVV10 single point, 74 runs (spin-polarised): from 26 s (228 atoms, 2 k-points) to 5.1 min (380 atoms, 4 k-points) on 16 vCPUs (Intel Xeon), summing to 2.0 h.", "PBEsol+U single point (76 atoms, 15 k-points, spin-polarised): 18 s on 16 vCPUs (Intel Xeon).", "PBEsol+U relaxation, 2 runs (76 atoms, spin-polarised): 33 s (15 k-points, 14 steps) and 83 s (48 k-points, 2 steps) on 16 vCPUs.", "PBEsol+U single point with band energies, 2 runs (76 atoms, 48 k-points, spin-polarised): 44 s (bands at 10 k-points) and 71 s (bands at 38 k-points) on 16 vCPUs (Intel Xeon).", "PBEsol+U DFPT permittivity and Born charges with their ground state (76 atoms, 24 k-points, further k-points of its own for the field's response, spin-polarised): 8.5 min on 16 vCPUs (Intel Xeon).", "phono3py and FourPhonon, phonon Boltzmann transport with three-phonon scattering and randomly sampled four-phonon processes, after a fit of force constants to given forces (76 atoms, 90 three-phonon q-points): 65 min on 32 vCPUs (AMD EPYC).", "Together these used 69 vCPU-hours."]}}